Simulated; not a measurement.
{"series": "CHCHC(C)O*, on the clean faces of conductors", "what_changes": "the face", "about": "These values are gathered from the members' own records, and the series may have further members that aren't given here. A pair of members is compared in the methods that have both. The methods disagree on it if two put it in opposite orders, each by more than any stated margin, and it's otherwise too close to tell if one is within that margin. Signs are counted likewise. A percentage is null where the mean size is within the margin. Agreement between methods doesn't show that they're right.", "quantities": [{"quantity": "the energy of 4 CH4(g) + H2O(g) → CHCHC(C)O* + 8 H2(g), in eV", "methods_and_checks": ["Plane-wave PAW DFT. rev-vdW-DF2 made the structures and vibrations, from starts that learned potentials proposed, and r²SCAN+rVV10, optB88-vdW and RPBE are single points on those structures. optB88-vdW is close kin to rev-vdW-DF2, so their agreement shows little, and RPBE has no dispersion, so it binds large fragments too weakly. A star marks what is adsorbed. Each fragment is alone in its cell on a clean face, where a film that grows is crowded and rough. Energies are electronic, with no zero-point energy unless they say so. Against 9 binding energies of H, O and small molecules on Ru, Rh and Ir, derived from measurements, the mean absolute error was 0.33 eV (29% of the mean size) in rev-vdW-DF2, 0.49 (43%) in r²SCAN+rVV10, 0.33 (29%) in optB88-vdW and 0.29 (25%) in RPBE. In rev-vdW-DF2, all of them were too strong. RPBE's error is mostly that of NH₃ and two alkanes, which it binds too weakly or not at all. In rev-vdW-DF2, 7 differences between them of over 0.2 eV (0.61 on average) were 25% off, and 100% had the right sign. So rev-vdW-DF2 missed our pass mark (0.2 eV and 25%, with differences under 50% off and 85% right in sign). Trends between faces are barely tested. No measured case had a halogen, a precursor or a large ligand, or was on Mo or a compound."], "members": [{"member": "Mo(321)", "rev-vdW-DF2": 2.38, "r²SCAN+rVV10": 2.8, "optB88-vdW": 2.5, "RPBE": 4.3}, {"member": "Ru(10-15)", "rev-vdW-DF2": 3.52, "r²SCAN+rVV10": 3.91, "optB88-vdW": 3.69, "RPBE": 5.43}], "agreement": {"margin": 0.05, "all methods but RPBE": {"on_each_member's_sign": {"agree": 2, "disagree": 0}, "on_each_pair's_order": {"agree": 1, "disagree": 0}}, "all methods": {"on_each_member's_sign": {"agree": 2, "disagree": 0}, "on_each_pair's_order": {"agree": 1, "disagree": 0}}, "r²SCAN+rVV10 against rev-vdW-DF2": {"on_each_member's_sign": {"agree": 2, "disagree": 0}, "on_each_pair's_order": {"agree": 1, "disagree": 0}, "mean_difference": 0.405, "mean_absolute_difference_as_percent_of_the_mean_size": 13.7, "mean_absolute_difference_in_changes_between_members_as_percent_of_their_mean_size": 2.6}, "optB88-vdW against rev-vdW-DF2": {"on_each_member's_sign": {"agree": 2, "disagree": 0}, "on_each_pair's_order": {"agree": 1, "disagree": 0}, "mean_difference": 0.145, "mean_absolute_difference_as_percent_of_the_mean_size": 4.9, "mean_absolute_difference_in_changes_between_members_as_percent_of_their_mean_size": 4.4}, "RPBE against rev-vdW-DF2": {"on_each_member's_sign": {"agree": 2, "disagree": 0}, "on_each_pair's_order": {"agree": 1, "disagree": 0}, "mean_difference": 1.91, "mean_absolute_difference_as_percent_of_the_mean_size": 64.9, "mean_absolute_difference_in_changes_between_members_as_percent_of_their_mean_size": 0.9}}}]}